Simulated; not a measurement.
{"formula": "TaNi2TeSe2", "space_group": "P2_1/m", "property": "orbital make-up of the electronic states", "method": {"name": "r²SCAN+rVV10, with Löwdin's projections of the states", "program": "our DFT code", "known_error": "In our tests on 61 crystals, our DFT code and VASP agreed within 0.05 eV on a centre and 1 point on a share nine times in ten, but another choice of orbitals often changes a share by 10 to 60% of itself, and typically moves a centre by 0.1 eV, or by 0.3 for an early metal's d and 0.7 for a metal's p."}, "notes": ["Our DFT code projects the states on free atoms' orbitals, made orthogonal by Löwdin's method, and our own script averages over energy, so counts and shares are approximate.", "A shell's centre is the mean energy of the middle 80% of its filled states, over all its element's atoms, and its marks are the means around their 10% and 90% points. Its count includes its share of the bonds, so a formally empty shell has one too.", "Energies are from the Fermi level, and states are counted down to −12 eV, or −17 for Ta 5d, Te 5s, Te 5p and Se 4p. A shell may have gaps between its marks, so its centre is a mean and needn't be a level. Weight in a distant band can pull a mark far out, and the centre too.", "Densities of states are of both spins, and are converged to about 5%, except beside narrow peaks and in dips. Those at the Fermi level are averaged over about 0.1 eV, so beside a steep edge they take in its tail.", "The rest of the states lies in shells that aren't named, such as most elements' outer s, or in no orbital, as between the atoms. Most metals' empty p shells aren't projected on, so their neighbours' counts and shares take in part of that weight.", "These states are calculated without spin–orbit coupling, which would split Se 4p, Ta 5d and Te 5p."], "values": {"filled_shells": {"Ni 3d": {"electrons_per_atom": 8.8, "centre_eV": -1.94, "lower_mark_eV": -4.0, "upper_mark_eV": -0.6}, "Ta 5d": {"electrons_per_atom": 4.0, "centre_eV": -3.22, "lower_mark_eV": null, "upper_mark_eV": -0.7}, "Te 5s": {"electrons_per_atom": 1.8, "centre_eV": -11.69, "lower_mark_eV": -12.6, "upper_mark_eV": -6.3}, "Te 5p": {"electrons_per_atom": 4.3, "centre_eV": -3.54, "lower_mark_eV": -6.1, "upper_mark_eV": -0.8}, "Se 4p": {"electrons_per_atom": 4.4, "centre_eV": -3.94, "lower_mark_eV": -5.7, "upper_mark_eV": -1.2}}, "states_at_the_fermi_level_per_eV_per_atom": 0.43, "mean_states_per_eV_per_atom_in_ranges_from_the_fermi_level": {"−1.5 to 0 eV": 1.12, "−0.3 to 0 eV": 0.86, "0 to 0.3 eV": 0.33, "0 to 1.5 eV": 0.27}, "shares_at_the_fermi_level_percent": {"Ni 3d": 51, "Se 4p": 21, "Ta 5d": 12, "Te 5p": 11, "the rest": 4}, "states_at_the_fermi_level_per_eV_per_atom_of_its_element": {"Ni 3d": 0.66, "Ta 5d": 0.32, "Te 5s": 0.007, "Te 5p": 0.29, "Se 4p": 0.28}}, "structure": {"cell": {"a": 7.416, "b": 3.662, "c": 9.755, "beta": 107.68}, "sites": [["Ni", "2e", 0.041, 0.25, 0.4305], ["Ni", "2e", 0.5877, 0.25, 0.0888], ["Ta", "2e", 0.2138, 0.25, 0.7086], ["Te", "2e", 0.7176, 0.25, 0.5041], ["Se", "2e", 0.5605, 0.25, 0.839], ["Se", "2e", 0.9287, 0.25, 0.17]], "relaxed_in": "r²SCAN+rVV10", "starting_structure": "a calculated one from the Open Quantum Materials Database"}, "ground_state": {"method": "r²SCAN+rVV10", "program": "our DFT code", "energy_above_hull_meV_per_atom": 20, "magnetic_order": "none"}, "notes_on_the_results": {"notes": ["Part of Ta 5d lies far down, among the s bands, which pull its lower mark down to −8.0 eV, so that isn't given as a value.", "Within 1.5 eV of the Fermi level the density of states, per eV and atom and averaged over about 0.1 eV, is highest (1.66) at −1.30 eV. It stays above half of that from −2.28 to −0.12 eV, which reaches beyond those 1.5 eV. Within 1.5 eV of the Fermi level it is lowest (0.12) at +0.50 eV."]}, "run_times": {"this_property": ["Our DFT code, r²SCAN+rVV10 single point with density of states (12 atoms, 200 k-points, 1,260-point k-mesh for the density of states): 62 s on 16 vCPUs (AMD EPYC)."]}}